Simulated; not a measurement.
{"fragment": "tmeda", "formula": "C6H16N2", "covered_by": "Si*, 18 in the cell, or 16.1 a nm²", "abbreviations": {"tmeda": "tetramethylethylenediamine, C6H16N2"}, "face": "CoSi₂(111)", "about": "Part of a network of reactions for the thermal atomic layer deposition of CoSi2 on itself. The slab was cut from the crystal at rev-vdW-DF2's lattice (a = 5.349 Å), and is 10.7 Å thick, with its lowest 50% of atoms held and Si outermost. In rev-vdW-DF2 it had the lowest surface energy of 18 endings of 9 low-index faces that aren't polar, each in its smallest cell, at chemical potentials midway between those of the film's equilibria with its two neighbouring solids. In rev-vdW-DF2's tests of this slab with Cl, CO and an adatom, a finer k-mesh than the energies' moved an energy of adsorption by up to 0.02 eV (1.6%), a wider cell (where the site was the same) by 0.01 eV (1.2%), and more held layers by 0.09 eV (7.5%), where the percentages are of those energies' mean size.", "method": "Plane-wave PAW DFT in our DFT code. rev-vdW-DF2 made the structures and vibrations, from starts that learned potentials proposed, and r²SCAN+rVV10, optB88-vdW and RPBE are single points on those structures. optB88-vdW is close kin to rev-vdW-DF2, so their agreement shows little. RPBE has no dispersion, so it binds large fragments too weakly, to the slab and to each other. A star marks what is adsorbed. Energies are electronic, with no zero-point energy unless they say so. PET-MAD ran with D3 dispersion. The slab is Co36Si72, with its lowest 54 atoms held, in a cell of 1.12 nm² by 32.5 Å, with a dipole correction. Its k-mesh is 2×2 shifted for structures and 3×3 shifted for energies, which are extrapolated from a Gaussian smearing of 0.2 eV. Each energy had a search for lower electronic states. rev-vdW-DF2's also tested for a magnet, and the other methods have spin only where it found one. In a bond or a structure the slab's atoms are marked (s) and the layer's (l), and z is from the slab's highest atom under the layer alone. Atoms count as bonded within 1.22 times the sum of their covalent radii plus 0.1 Å, and hollows of different stacking aren't told apart. Wavenumbers are with the slab held still, so by the reduced mass the stretch of a bond to one of its atoms is too low, by up to about half where that atom is much the lighter. The layer is held still too, so the stretch of a heavy atom's bond to one of its light atoms can be several times too low. The layer serves as the surface. Its atoms stay near their places in the lowest arrangement found in which all touch the slab, and none of the slab's moves by over about 1.8 Å. Each energy is taken against that layer alone. Whatever the equation names is added to the whole layer. Whether such a layer would form, or last at a process's temperature, isn't tested here.", "the_layer_alone_in_rev-vdW-DF2": {"copies_by_their_bonds": {"Si to 1 Si": 9, "Si to 1 Co and 3 Si": 9}, "contacts_of_bonding_length_between_copies": {"Si–Si": 27}}, "known_errors": ["Against 9 binding energies of H, O and small molecules on Ru, Rh and Ir, derived from measurements, the mean absolute error was 0.33 eV (29% of the mean size) in rev-vdW-DF2, 0.49 (43%) in r²SCAN+rVV10, 0.33 (29%) in optB88-vdW and 0.29 (25%) in RPBE. In rev-vdW-DF2, all of them were too strong. RPBE's error is mostly that of NH₃ and two alkanes, which it binds too weakly or not at all. In rev-vdW-DF2, 7 differences between them of over 0.2 eV (0.61 on average) were 25% off, and 100% had the right sign. So rev-vdW-DF2 missed our pass mark (0.2 eV and 25%, with differences under 50% off and 85% right in sign). Trends between faces are barely tested. No measured case had a halogen, a precursor or a large ligand, or was on Mo or a compound.", "That check is of clean faces. Among spectators only two values were checked, water's binding among O on Ru and CO's barrier to burning among O on Rh (with 0.44 of a layer, against the measured 0.5), and the mean absolute error was 0.18 eV (20% of the mean size) in rev-vdW-DF2, 0.33 (37%) in r²SCAN+rVV10, 0.18 (21%) in optB88-vdW and 0.27 (30%) in RPBE. These are too few for a pass.", "A lower arrangement may exist. A fragment that is no step's reactant has seldom had such a start.", "Of 161 random states and tops on covered faces, a search twice as long from another seed found one lower by over 0.1 eV for 29 (18%), by 1.12 eV at most, and only a higher one for 25. It found one for 1 of the 2 that had none.", "In 14 random cases with no spin in the narrower cells, VASP's r²SCAN+rVV10 gave the saddles' heights over their two ends within 0.008 eV of this program's on average (1.0% of their mean size), and 0.04 eV at worst."], "search": "The learned potential PET-MAD relaxed 112 starts, and then 96 changes to the lowest. Another learned potential relaxed the lowest again, with more starts. DFT relaxed 3 of the proposed structures.", "reaction": "tmeda(g) → tmeda*", "its_energy_eV": {"covered": {"rev-vdW-DF2": -1.14, "r²SCAN+rVV10": -1.49, "optB88-vdW": -1.21, "RPBE": 0.71, "range": "2.20 eV, 193% of their mean size (0.35 eV without RPBE)", "signs": "differ, but only by RPBE's"}, "clean": {"rev-vdW-DF2": -1.64, "r²SCAN+rVV10": -1.88, "optB88-vdW": -1.7, "RPBE": 0.05}}, "rise_from_the_clean_face_eV": {"rev-vdW-DF2": 0.5, "r²SCAN+rVV10": 0.39, "optB88-vdW": 0.49, "RPBE": 0.65, "range": "0.26 eV, 51% of their mean size (0.11 eV without RPBE)", "signs": "agree"}, "in_rev-vdW-DF2": {"bonded": "N to 1 Si (×2)", "bonded_on_the_clean_face": "N to 1 Si (×2)", "bonds_to_the_slab_Å": {"N5–Si(l)": [2.1], "N16–Si(l)": [2.14]}, "own_bonds_Å": {"C1–N5": 1.49, "N5–C6": 1.49, "N5–C10": 1.5, "C10–C13": 1.52, "C13–N16": 1.49, "N16–C17": 1.49, "N16–C21": 1.49}, "bader_charge_e": -0.07, "bader_charges_e": {"C1": 0.26, "N5": -1.09, "C6": 0.26, "C10": 0.26, "C13": 0.27, "N16": -1.07, "C17": 0.26, "C21": 0.27}, "work_function_eV": {"the_layer_alone": 5.13, "with_it": 2.93}, "wavenumbers_cm-1": "88 94 106 138 146 151 182 204 206 247 273 292 311 328 330 347 434 444 448 482 512 776 786 842 958 964 994 1007 1035 1063 1081 1092 1120 1143 1164 1176 1213 1217 1284 1313 1344 1382 1389 1404 1414 1415 1418 1420 1423 1429 1433 1444 1446 1448 1449 1456 2881 2895 2910 2910 2914 2918 2925 2946 2988 2989 3002 3004 3025 3025 3030 3030", "structure_Å": "C1 0.00 0.00 5.03; H2 -0.04 0.01 6.14; H3 -0.99 0.26 4.62; H4 0.29 -1.00 4.68; N5 1.00 1.00 4.58; C6 0.64 2.32 5.17; H7 -0.40 2.54 4.91; H8 1.27 3.12 4.76; H9 0.74 2.27 6.27; C10 2.35 0.51 5.02; H11 2.22 0.03 6.01; H12 2.62 -0.30 4.31; C13 3.43 1.58 5.09; H14 3.18 2.46 4.47; H15 3.54 1.94 6.13; N16 4.77 1.12 4.63; C17 5.76 2.13 5.08; H18 6.75 1.88 4.68; H19 5.79 2.14 6.18; H20 5.46 3.12 4.72; C21 5.15 -0.20 5.22; H22 4.51 -1.00 4.83; H23 6.19 -0.42 4.94; H24 5.06 -0.14 6.32; Si(l) 0.97 1.06 2.48; Si(l) 4.79 1.04 2.49"}, "run_times": ["a search for a fragment's layers with the learned potential PET-MAD (134 atoms): 4,875 s on 16 vCPUs (AMD EPYC).", "anneals by molecular dynamics, and relaxations with a learned potential, and not DFT (126 atoms): 145 s on one shared H100.", "relaxations with a learned potential, and not DFT, 2 runs (126 to 150 atoms): 2 to 45 s each on one shared H100.", "rev-vdW-DF2 relaxation of a slab in our DFT code, 5 runs (126 to 150 atoms): 55 to 847 s each on 16 vCPUs (AMD EPYC, Intel Xeon).", "rev-vdW-DF2 single point on a slab in our DFT code, with a search for lower electronic states, 5 runs (126 to 150 atoms): 41 to 770 s each on 16 vCPUs (AMD EPYC).", "a search for a fragment's poses with the learned potential PET-MAD (150 atoms): 1,627 s on 16 vCPUs (AMD EPYC).", "r²SCAN+rVV10 single point on a slab in our DFT code, with a search for lower electronic states, 2 runs (126 to 150 atoms): 258 to 298 s each on 16 vCPUs (AMD EPYC, Intel Xeon).", "optB88-vdW single point on a slab in our DFT code, with a search for lower electronic states, 2 runs (126 to 150 atoms): 65 to 83 s each on 16 vCPUs (AMD EPYC).", "RPBE single point on a slab in our DFT code, with a search for lower electronic states, 2 runs (126 to 150 atoms): 62 to 68 s each on 16 vCPUs (AMD EPYC).", "rev-vdW-DF2 force constants of an adsorbate by finite differences in our DFT code, 4 runs (150 atoms): 700 to 1,416 s each on 16 vCPUs (AMD EPYC, Intel Xeon)."]}